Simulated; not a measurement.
{"formula": "BaPtGe", "space_group": "P2_13", "property": "phonon-limited electrical resistivity", "method": {"name": "Harmonic phonons and their coupling to the electrons by linear response in PBEsol, with spin–orbit coupling, and then the Boltzmann equation, whose result our own script scales to the converged plasma energy", "program": "dft", "known_error": "In our tests on 16 heavy metals it gave 0.6 to 1.3 times the measured resistivities, and typically 0.85 times."}, "notes": ["The mesh of phonons stands for a supercell 12 Å wide. The electrons' smearing of 0.4 eV, with which the phonons were calculated, can hide a weak charge-density wave. For the sums over the Fermi surface, the phonons and their coupling were interpolated onto a much denser mesh.", "The wire is a square one along an edge of the cubic cell, whose walls scatter every electron diffusely. Wires in other directions may differ: in our two tests on cubic metals, they gave up to 7% more in NiAl, and about twice as much in ReO₃.", "In our tests on 19 superconductors, which were without spin–orbit coupling, λ in PBEsol missed the value inferred from experiment by a factor of 1.4 on average.", "It's in PBEsol since we don't run r²SCAN's linear response with spin–orbit coupling."], "caution": "Some of these results are doubtful; see the notes after them.", "values": {"resistivity_300K_microohm_cm": 45, "resistivity_rise_300K_percent_per_K": 0.35, "resistivity_77K_microohm_cm": 8.8, "resistivity_of_8nm_wire_along_best_of_three_axes_300K_microohm_cm": 92, "current_weighted_mean_free_path_300K_nm": 11, "drude_lifetime_300K_fs": 22, "electronic_thermal_conductivity_by_wiedemann_franz_300K_W_per_m_K": 16, "plasma_energy_eV": 2.2, "root_mean_square_fermi_speed_1e6_m_per_s": 0.47, "states_of_both_spins_at_fermi_level_per_eV_per_atom": 0.22, "electron_phonon_coupling_lambda": 0.2, "transport_electron_phonon_coupling": 0.19, "phonon_energy_below_which_half_of_the_transport_coupling_lies_meV": 11, "phonon_energy_below_which_half_of_the_resistivity_at_77K_lies_meV": 9.3}, "structure": {"cell": {"a": 6.79}, "sites": [["Ba", "4a", 0.1123, 0.1123, 0.1123], ["Pt", "4a", 0.8411, 0.8411, 0.8411], ["Ge", "4a", 0.4072, 0.4072, 0.4072]], "relaxed_in": "r²SCAN", "starting_structure": "a measured one from the Crystallography Open Database"}, "ground_state": {"method": "r²SCAN", "program": "dft", "energy_above_hull_meV_per_atom": 0, "magnetic_order": "none"}, "notes_on_the_results": {"notes": ["The values aren't for the structure given, but for the one to which it relaxes again in PBEsol without spin–orbit coupling, where its volume is 2.5% smaller.", "In μΩ cm, the resistivity is 1207 times the transport coupling, λ_tr, over the square of the plasma energy in eV, times 0.98 for how fully 300 K excites the phonons, and times 1.00 for the rest: the current favours the states that scatter least, and the bands change within kT of the Fermi level. The rise with temperature and the value at 77 K are by Ziman's formula, which at 77 K lay 10 to 80% above the full Boltzmann equation in our tests.", "The mean free path isn't scaled to the converged plasma energy, and its convergence with the mesh for the Fermi surface wasn't checked. With an eighth of the points on the mesh for the Fermi surface, the resistivity comes out within 1%, and the wire's differs by under 1%. The full mesh's density of states is within 3% of the converged one. The phonons' own mesh wasn't refined. At q = (0.5, 0, 0) and q = (0.5, 0.5, 0.5) in the reciprocal axes of the cell that is given, where a distortion would double the primitive cell, the phonons are merely interpolated, so an instability there could be missed."]}, "run_times": {"this_property": ["PBEsol single point, 2 runs (12 atoms): 6 s (32 k-points) and 18 s (432 k-points) on 4 vCPUs (AMD EPYC).", "PBEsol relaxation (12 atoms, 128 k-points, 5 steps): 18 s on 4 vCPUs (AMD EPYC).", "PBEsol+SOC DFPT electron–phonon coupling with its ground state, Boltzmann resistivity and Eliashberg equations (12 atoms, 108 k-points, 4-point q-mesh, 2,048-point fine k- and q-mesh): 80 min on 60 vCPUs (Intel Xeon).", "Together these used 80 vCPU-hours."]}}